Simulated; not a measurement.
{"formula": "CaH2P2O7", "space_group": "C2/c", "property": "pair of antisites", "of": {"defect": "H and O on each other's sites", "ends_as": "another defect, in which an exchanged atom lies far from the site that it was given", "charge": 0}, "method": {"name": "r²SCAN supercell, relaxed in a fixed cell", "program": "dft", "known_error": "It wasn't checked against measurement; in our tests larger cells changed it by up to 0.52 eV, and may change it by more where the two atoms aren't neighbours or leave their sites."}, "notes": ["Two nearby atoms of unlike elements, from among H and O, were exchanged in a supercell of 96 atoms that repeats every 10.9 Å, and all atoms were relaxed in the fixed cell.", "Only the neutral defect was calculated, though in a crystal with a gap a charged one may cost less.", "An element's sites are numbered in the order in which the structure lists them.", "The remaining notes are on the crystal's structure and ground state.", "The gap in r²SCAN is typically 20 to 30% too narrow, by our tests."], "values": {"energy_to_exchange_two_nearby_atoms_eV": 6.38}, "structure": {"cell": {"a": 7.355, "b": 8.094, "c": 9.81, "beta": 100.97}, "sites": [["Ca", "4a", 0, 0, 0], ["H", "8f", 0.2138, 0.293, 0.1509], ["P", "8f", 0.1643, 0.3849, 0.6907], ["O", "4e", 0, 0.5252, 0.25], ["O", "8f", 0.0918, 0.24, 0.6049], ["O", "8f", 0.1949, 0.1728, 0.174], ["O", "8f", 0.2433, 0.0206, 0.8755]], "relaxed_in": "r²SCAN", "starting_structure": "a calculated one from the Materials Project"}, "ground_state": {"method": "r²SCAN", "program": "dft", "energy_above_hull_meV_per_atom": 0, "magnetic_order": "none"}, "notes_on_the_results": {"notes": ["The cheapest pair that stays exchanged is H–O4 (1.57 Å), whose exchange takes 6.38 eV.", "The exchanged O ends 0.7 Å from the site that it was given, so the energy is that of what the swap turns into, and not of a plain pair of antisites. The distances that shorten by 0.4 Å or more, to under 3.6 Å, are 1 Ca–O from 3.07 to 2.33 Å, 1 Ca–O from 4.00 to 3.43 Å, 1 O–P from 4.01 to 3.57 Å, 1 O–O from 3.39 to 2.88 Å, 1 O–O from 3.53 to 2.92 Å, 1 H–O from 3.18 to 2.54 Å and 1 more, which may include new bonds. One O atom moves by 0.7 Å.", "The crystal's gap in r²SCAN is 6.53 eV, and the swap leaves 2.0 electrons in it, about 1.6 eV above the valence band, and 2.0 electrons in it, about 2.1 eV above the valence band.", "A learned potential (PET-OMat) gave DFT its first guesses. It also pushed the atoms around this pair to look for other minima, and the lowest that it reached in that way led DFT to the same energy as another starting structure. Also relaxed: H–O2 (2.56 Å) from a pushed guess, 0.02 eV higher; H–O3 (3.52 Å) from a pushed guess, 0.11 eV higher; H–O3 (3.39 Å) from a pushed guess, 0.12 eV higher; H–O2 (2.91 Å) from a pushed guess, 0.32 eV higher; H–O2 (2.91 Å) from its first guess, 0.49 eV higher; H–O3 (3.86 Å), 0.57 eV higher; H–O3 (3.52 Å) from its first guess, 0.64 eV higher; H–O3 (3.39 Å) from its first guess, 0.71 eV higher. H–O3 (1.01 Å) doesn't count, since on relaxing one of the two atoms goes back to its own site. Further pairs were relaxed only with that potential, which puts H–O1 (2.74 Å) and H–O1 (3.05 Å) higher, though it can misrank them. The relaxation kept any symmetry that the pair has, which may be all that stops its atoms from going back."]}, "run_times": {"this_property": ["The learned potential PET-OMat, relaxations of a supercell with an antisite pair, 2 runs (96 atoms): 3.8 min (3 defect positions) and 4.6 min (6 defect positions) on 16 vCPUs (AMD EPYC).", "r²SCAN relaxation in a fixed cell, 14 runs (96 atoms, 9 k-points): from 24 s (10 steps) to 1.9 min (13 steps) on 16 vCPUs, summing to 18 min.", "r²SCAN single point, 28 runs (96 atoms): from 21 s to 81 s (both of those: 9 k-points, spin-polarised) on 16 vCPUs, summing to 26 min.", "r²SCAN single point, 2 runs (24 atoms): 9 s (36 k-points) and 14 s (72 k-points) on 4 vCPUs (Intel Xeon).", "Together these used 14 vCPU-hours.", "Its runs, timed or not, include those on the perfect crystal."]}}